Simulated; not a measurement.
{"formula": "NbRuPd", "space_group": "Cmcm", "property": "orbital make-up of the electronic states", "method": {"name": "r²SCAN, with Löwdin's projections of the states", "program": "our DFT code", "known_error": "In our tests on 61 crystals, our DFT code and VASP agreed within 0.05 eV on a centre and 1 point on a share nine times in ten, but another choice of orbitals often changes a share by 10 to 60% of itself, and typically moves a centre by 0.1 eV, or by 0.3 for an early metal's d and 0.7 for a metal's p."}, "notes": ["Our DFT code projects the states on free atoms' orbitals, made orthogonal by Löwdin's method, and our own script averages over energy, so counts and shares are approximate.", "A shell's centre is the mean energy of the middle 80% of its filled states, over all its element's atoms, and its marks are the means around their 10% and 90% points. Its count includes its share of the bonds, so a formally empty shell has one too.", "Energies are from the Fermi level, and states are counted down to −12 eV, or −17 for Nb 4d. A shell may have gaps between its marks, so its centre is a mean and needn't be a level. Weight in a distant band can pull a mark far out, and the centre too.", "Densities of states are of both spins, and are converged to about 5%, except beside narrow peaks and in dips. Those at the Fermi level are averaged over about 0.1 eV, so beside a steep edge they take in its tail.", "The rest of the states lies in shells that aren't named, such as most elements' outer s, or in no orbital, as between the atoms. Most metals' empty p shells aren't projected on, so their neighbours' counts and shares take in part of that weight."], "structure": {"cell": {"a": 3.124, "b": 13.705, "c": 4.311}, "sites": [["Nb", "4c", 0, 0.0948, 0.25], ["Ru", "4c", 0, 0.4324, 0.25], ["Pd", "4c", 0, 0.7616, 0.25]], "relaxed_in": "r²SCAN", "starting_structure": "a calculated one from the Alexandria database"}, "values": {"filled_shells": {"Nb 4d": {"electrons_per_atom": 4.0, "centre_eV": -2.87, "lower_mark_eV": -4.9, "upper_mark_eV": -0.6}, "Ru 4d": {"electrons_per_atom": 7.3, "centre_eV": -2.65, "lower_mark_eV": -4.7, "upper_mark_eV": -0.6}, "Pd 4d": {"electrons_per_atom": 9.2, "centre_eV": -3.04, "lower_mark_eV": -4.9, "upper_mark_eV": -1.0}}, "states_at_the_fermi_level_per_eV_per_atom": 0.71, "mean_states_per_eV_per_atom_in_ranges_from_the_fermi_level": {"−1.5 to 0 eV": 1.13, "−0.3 to 0 eV": 0.84, "0 to 0.3 eV": 0.51, "0 to 1.5 eV": 0.64}, "shares_at_the_fermi_level_percent": {"Ru 4d": 40, "Nb 4d": 24, "Pd 4d": 24, "the rest": 12}, "states_at_the_fermi_level_per_eV_per_atom_of_its_element": {"Nb 4d": 0.51, "Ru 4d": 0.85, "Pd 4d": 0.51}}, "ground_state": {"method": "r²SCAN", "program": "our DFT code", "energy_above_hull_meV_per_atom": 63, "magnetic_order": "none"}, "notes_on_the_results": {"notes": ["Within 1.5 eV of the Fermi level the density of states, per eV and atom and averaged over about 0.1 eV, is highest (1.47) at the lower end of that range. Within 1.5 eV of the Fermi level it is lowest (0.36) at +0.35 eV."]}, "run_times": {"this_property": ["Our DFT code, r²SCAN single point with density of states (6 atoms, 1,152 k-points, 7,260-point k-mesh for the density of states): 32 s on 16 vCPUs (AMD EPYC)."]}}